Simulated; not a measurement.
{"formula": "TaNi6Ga", "space_group": "P-6m2", "property": "electric field gradients and quadrupole couplings", "method": {"name": "r²SCAN", "program": "our DFT code", "known_error": "In our tests on 74 crystals, 83 quadrupole couplings of various elements lay typically 10% from the measured ones, and within 25% four times in five, though small ones can be far off."}, "notes": ["The gradients are for atoms at rest. Vzz is the tensor's principal value of largest size. A coupling is the size of eQVzz/h, for the isotope's tabulated quadrupole moment Q (Stone, IAEA, INDC(NDS)-0833, 2021). A site's number counts its element's sites in the structure's order.", "Spin–orbit coupling is left out, which can move the gradients at and beside Ta. In our tests it moved some heavy elements' by next to nothing, and Bi's in Bi₂Se₃ by over half."], "caution": "Some of these results are doubtful; see the notes after them.", "structure": {"cell": {"a": 5.08, "c": 4.128}, "sites": [["Ta", "1a", 0, 0, 0], ["Ni", "3j", 0.5023, 0.4977, 0], ["Ni", "3k", 0.8279, 0.1721, 0.5], ["Ga", "1d", "1/3", "2/3", 0.5]], "relaxed_in": "r²SCAN", "starting_structure": "a calculated one from the Alexandria database"}, "values": {"sites": {"Ta": {"Vzz_1e21_V_per_m2": -5.22, "asymmetry": 0.0, "isotope": "181Ta", "quadrupole_coupling_size_MHz": 400, "highest_NQR_line_MHz": 85.7}, "Ni1": {"Vzz_1e21_V_per_m2": 4.91, "asymmetry": 0.01, "isotope": "61Ni", "quadrupole_coupling_size_MHz": 19.3, "highest_NQR_line_MHz": 9.63}, "Ni2": {"Vzz_1e21_V_per_m2": 1.75, "asymmetry": 0.18, "isotope": "61Ni", "quadrupole_coupling_size_MHz": 6.87, "highest_NQR_line_MHz": 3.45}, "Ga": {"Vzz_1e21_V_per_m2": -0.86, "asymmetry": 0.0, "Vzz_axis": "along c", "isotope": "69Ga", "quadrupole_coupling_size_MHz": 3.54, "highest_NQR_line_MHz": 1.77}}}, "ground_state": {"method": "r²SCAN", "program": "our DFT code", "energy_above_hull_meV_per_atom": 79, "magnetic_order": "none"}, "notes_on_the_results": {"notes": ["By Löwdin's projections, Ga's p orbital along the axis of Vzz holds 0.96 electrons, and the two across it 0.91 each on average. These counts move charge from anions to cations, so they compare only between sites with like neighbours, and to about 0.03 electron. In our tests an imbalance of under 0.2 electron followed the gradient poorly.", "The gradient at Ni1 and Ni2 is less sure than the known error says. In our repeats of gradients over 0.3 × 10²¹ V/m² that passed our other checks, our DFT code's and VASP's sizes differed by over a quarter at 17 of 48 sites of Ni and 12 of 44 of Ir, against 4% of all others.", "At Ta, Ni1 and Ni2, a coarser mesh of k-points may change the gradient by up to a quarter, or by 0.04 × 10²¹ V/m² where it is small.", "The remaining notes are on the crystal's structure and ground state.", "The crystal lies 79 meV per atom above another structure of this formula, one from the Materials Project in space group P4/mmm."]}, "run_times": {"this_property": ["Our DFT code, r²SCAN single point with electric field gradients (8 atoms, 5,120 k-points): 52 s on 16 vCPUs (Intel Xeon).", "Our DFT code, r²SCAN single point with electric field gradients (8 atoms, 2,704 k-points): 94 s on 4 vCPUs (Intel Xeon).", "Our DFT code, r²SCAN single point (8 atoms, 1,200 k-points): 65 s on 4 vCPUs (Intel Xeon).", "Together these used 24 vCPU-minutes."]}}